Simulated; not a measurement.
{"formula": "MgGa2SnN4", "space_group": "I-42m", "property": "barrier to an ion's migration", "of": {"ion": "Mg", "charge": 2, "mechanism": "vacancy", "path": "the easiest that leads in all three directions"}, "method": {"name": "r²SCAN in a supercell, on paths from nudged elastic bands in the learned potential PET-MAD", "program": "The DFT code, with UPET 0.3.1 and ASE 3.30 for the paths", "known_error": "For doubly charged ions in crystals without moments we have compared only four barriers with measurements, which plain r²SCAN missed by 0.1 to 0.3 eV, three of them too low; the highest of those barriers is about 2.7 eV."}, "notes": ["The barrier is the least energy, above the lowest form of one isolated vacancy, at which the hops that were found join into one network in three directions. The energy to make the vacancy, its binding to other defects, and zero-point motion are left out.", "The supercell has 64 atoms and repeats every 9.3 Å, with the crystal's lattice held. The vacancy is made by removing Mg²⁺, against a uniform background charge, so no polaron goes with it.", "The potential's own figures and the size corrections come from structures that the learned potential PET-MAD relaxed and DFT didn't. The potential was trained on r²SCAN, and has no notion of charge.", "Each energy has its own size correction, for the strain between the defect and its periodic copies, which the potential finds in a cell of 320 atoms. By a sum over point charges, the charge's interaction with its copies makes the barrier too high by about 2.0 eV divided by the static permittivity, which wasn't calculated.", "The search follows a limited number of forms and hops, and can miss a lower path.", "Fixed settings of the search for hops, unless a run says otherwise: BFGS relaxes the defect's forms to 0.015 eV/Å or for 150 steps, whichever comes first. Each hop is first relaxed halfway along, in up to 5 of the roomiest ways past the atoms in between. Only hops that may bear on a barrier, and a few more, get a band, by one of those ways. Another way gets one only if its middle lies below that band's top, so a lower way can be missed. A band starts with 5 to 9 images between its ends, and has springs of 1 eV/Å² and the improved tangent. FIRE moves it to 0.3 eV/Å or for 25 steps, and then, with its top image climbing and looser limits for the others, to 0.04 eV/Å or for 80 steps. A band that passes a resting place is split there. A top image that hasn't settled is then moved on its own, by BFGS. A hop is given up if its ends relax to other places, if over 0.12 eV/Å is left on its top image, or if an atom jumps over 2.2 Å between images. In a larger cell BFGS relaxes each form and saddle to 0.01 eV/Å or for 110 steps, with a saddle kept from moving along its unstable mode, or along its band if none is found. It counts as lost there if its fastest atom's distance to one of its 4 nearest neighbours changes by over 0.3 Å. Any band still running 120 minutes into the search is stopped, and so is any relaxation at 180 minutes.", "Fixed settings of the denser bands in PET-MAD: up to 12 hops that still have no saddle, and may decide the easiest path or the barrier that was asked for, get such bands from two starts, and keep the lower. Those have 7 to 35 images between their ends, whatever number the run has set, and springs of 5 eV/Å². FIRE moves them whole for up to 250 steps, and only then do their top images climb, by BFGS. They are given up 220 minutes into the search, and in this potential the search's other two limits on time are 180 minutes longer than usual.", "Fixed settings of DFT's correction of a hop: it takes up to 10 quasi-Newton steps, which start from the potential's force constants and move no atom over 0.2 Å. They end once the next is predicted to change the energy by under 0.02 eV, or 0.06 after the last that is allowed, and that change is added. A saddle whose first forces reach 0.15 eV/Å (rms) is also tested by a step off it, if any step is left.", "The values leave out spin–orbit coupling.", "The remaining notes are on the crystal's structure and ground state.", "The gap in r²SCAN is typically 20 to 30% too narrow, by our tests."], "caution": "Some of these results are doubtful; see the notes after them.", "structure": {"cell": {"a": 4.642, "c": 9.333}, "sites": [["Mg", "2a", 0, 0, 0], ["Ga", "4d", 0, 0.5, 0.25], ["Sn", "2b", 0, 0, 0.5], ["N", "8i", 0.2499, 0.2499, 0.1336]], "relaxed_in": "r²SCAN", "starting_structure": "a calculated one from the Alexandria database"}, "values": {"barrier_in_all_three_directions_eV": 7.66, "hops_calculated_in_DFT": [{"between": "two Mg sites", "length_Å": 5.71, "direction": "along ⟨111⟩", "saddle_above_the_lowest_form_eV": 7.66}], "neighbours_of_the_moving_ion": {"at_the_limiting_saddle": "3 N at 1.90 to 2.06 Å and 2 Ga at 2.36 Å", "nearest_other_atom_there": "Sn at 2.45 Å", "nearest_N_there_had_they_not_moved": "1.79 to 2.16 Å", "nearest_N_when_it_is_on_its_lattice_site": "4 at 2.06 Å"}, "size_correction_in_the_barrier_eV": -0.2, "by_the_learned_potential_alone": {"barrier_in_all_three_directions_eV": 7.76, "energies_along_the_limiting_hop_without_size_correction_eV": [0.0, 1.1, 3.2, 4.23, 6.23, 7.95, 7.33, 5.64, 3.38, 1.22, 0.0], "limiting_hop_bows_by_Å": 1.1}}, "ground_state": {"method": "r²SCAN", "program": "dft", "energy_above_hull_meV_per_atom": 44, "magnetic_order": "none"}, "notes_on_the_results": {"notes": ["On the potential's vacancy and saddle, r²SCAN found forces of 0.22 eV/Å (rms). Relaxing them in r²SCAN moved atoms by up to 0.06 Å. That took 1 step for the vacancy and 1 step for the saddle.", "Of 3 candidate hops, the potential has a finished band for each. With no correction for the cell's size, it has the limiting hop's top at 7.95 eV. The lowest hops that this calculation left to the potential are one of 4.64 Å along a, with its top at 4.54 eV; one of 6.57 Å along ⟨110⟩, at 7.91 eV by a path that bows 2.4 Å.", "The easiest path, which crosses the crystal in the ab plane, takes 4.13 eV, by a calculation that rests partly on structures which only the potential relaxed.", "The potential's own barrier is rough, as any over 3 eV is, since a potential learns few cells that are so squeezed.", "In the supercell the potential has 4.54 eV for the saddle that limits its own easiest path, and on the same structures, with no atom moved, a second potential, PET-OMat, has 4.27 eV."]}, "run_times": {"this_property": ["The learned potential PET-MAD, relaxations and nudged elastic bands for a vacancy's hops, then single points of the smaller cell in PET-OMat (63 atoms, at least 3 paths, minima and saddles relaxed again with 319 atoms): 65 min on 16 vCPUs (AMD EPYC).", "The learned potential PET-MAD, finite-difference Hessian to precondition DFT's steps, 2 runs (63 atoms): 35 to 44 s each on 4 vCPUs (Intel Xeon).", "r²SCAN single point, 5 runs (63 atoms, 1 k-point, charged cell): 12 to 18 s each on 4 vCPUs (AMD EPYC), summing to 77 s.", "Together these used 18 vCPU-hours."]}}